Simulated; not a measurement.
{"formula": "Zr2TiO6", "space_group": "P4_2/mnm", "property": "electronic permittivity and Born charges", "method": {"name": "HSE06 perturbation theory, with the ions held, on the structure from r²SCAN", "program": "dft", "known_error": "In our tests of HSE06 on 19 crystals without moments, the electronic permittivity was typically 2% from the measured one, and at worst 35% too low."}, "notes": ["The indices and the reflectance, at normal incidence, hold well below the gap and above the vibrations, and the polarisability is by Clausius and Mossotti's relation. A single permittivity is a mean over directions, and the single index and the reflectance follow from the mean electronic permittivity. The principal indices are listed lowest first, and the birefringence is their spread.", "Tensors have x along a and y in the plane of a and b, and a Born tensor is that of the atom at its site's listed position, with a row for each direction of the field. An element's sites are numbered in the structure's order.", "The structure's stability wasn't tested in HSE06.", "The remaining notes are on the crystal's structure and ground state.", "The gap in r²SCAN is typically 20 to 30% too narrow, by our tests."], "values": {"electronic_permittivity": 4.84, "refractive_index": 2.2, "principal_refractive_indices": [2.157, 2.157, 2.285], "birefringence": 0.129, "reflectance_below_the_gap": 0.141, "electronic_polarisability_Å3_per_formula_unit": 14.5, "electronic_permittivity_tensor": [[4.65, 0, 0], [0, 4.65, 0], [0, 0, 5.22]], "born_charges_e": [{"site": "Zr", "mean": 5.85, "tensor": [[5.56, 0.69, 0], [0.69, 5.56, 0], [0, 0, 6.45]]}, {"site": "Ti", "mean": 6.02, "tensor": [[5.71, 0.74, 0], [0.74, 5.71, 0], [0, 0, 6.63]]}, {"site": "O1", "mean": -2.96, "tensor": [[-2.93, -1.62, 0], [-1.62, -2.93, 0], [0, 0, -3.02]]}, {"site": "O2", "mean": -2.95, "tensor": [[-2.74, -1.4, -0.21], [-1.4, -2.74, -0.21], [-0.19, -0.19, -3.37]]}]}, "structure": {"cell": {"a": 4.776, "c": 9.473}, "sites": [["Zr", "4e", 0, 0, 0.3327], ["Ti", "2a", 0, 0, 0], ["O", "4f", 0.2951, 0.2951, 0], ["O", "8j", 0.3099, 0.3099, 0.3425]], "relaxed_in": "r²SCAN", "starting_structure": "a calculated one from the Alexandria database"}, "ground_state": {"method": "r²SCAN", "program": "dft", "energy_above_hull_meV_per_atom": 66, "magnetic_order": "none"}, "run_times": {"this_property": ["HSE06 single point (18 atoms, 18 k-points): 18 s on 16 vCPUs (Intel Xeon).", "HSE06 DFPT permittivity and Born charges with their ground state (18 atoms, 18 k-points, further k-points of its own for the field's response): 54 s on 16 vCPUs (Intel Xeon).", "Together these used 19 vCPU-minutes."]}}